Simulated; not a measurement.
{"formula": "Sc2PdIn", "space_group": "P4/mmm", "property": "optical response and colour of a metal", "method": {"name": "r²SCAN", "program": "dft", "known_error": "In our tests on 21 metals, its reflectance near 633 nm missed the measured one by 4 percentage points in the median, but by 19 to 28 in copper, TiN and AuAl₂, and in an earlier test by 38 in VN."}, "notes": ["The spectrum is that of independent particles, without local fields or spin–orbit coupling. The free electrons' damping isn't calculated, but taken as 0.1 eV. The transitions between bands are smeared by 0.1 eV, and their lifetimes, which would smooth peaks and dips, are left out.", "A reflectance is a flat surface's at normal incidence, and the colour is that of its mirror reflection in daylight. They and ε are means over polarisations. The film is free-standing and has that mean ε, and the sunlight is AM1.5G. The sphere is far smaller than the wavelength, and a value for a range is a mean over photon energy.", "The lowest plasmon is taken as the first energy at which ε₁ rises through zero with an ε₂ under 2, or under 5 if that zero is sharp. The strongest peak of energy loss can lie far higher. Over 8 eV ε₁ often grazes zero, so the plasmon can be many eV wide, and another zero could have counted. Its energy hasn't been tested against measurement."], "values": {"unscreened_plasma_energy_of_free_electrons_eV": 4.41, "least_unscreened_plasma_energy_over_polarisations_eV": 3.92, "polarisation_of_plasmon_and_onset": "across c", "lowest_plasmon_eV": 12.17, "interband_onset_eV": null, "reflectance_percent": {"450 nm": 39, "550 nm": 46, "633 nm": 49, "650 nm": 50}, "permittivity_at_633_nm": {"ε1": -0.96, "ε2": 14}, "interband_ε2": {"0.5 eV": 34, "0.75 eV": 39, "1 eV": 26, "1.25 eV": 18, "1.5 eV": 18, "2 eV": 14, "3 eV": 9.3, "5 eV": 13}, "plasmonic_quality_−ε1/ε2_at_633_nm": 0.07, "colour_CIELAB": {"L*": 74, "a*": 1, "b*": 8, "C*": 8}, "sunlight_absorbed_by_an_opaque_piece_percent": 46, "daylight_through_a_10_nm_film_percent": 35, "width_of_hyperbolic_range_eV": 0.0, "absorption_of_a_small_sphere_in_water_um2_per_um3": {"400 to 700 nm": 20, "700 to 1350 nm": 7.3}, "mean_interband_ε2_from_800_to_2500_nm": 27}, "structure": {"cell": {"a": 3.337, "c": 7.254}, "sites": [["Sc", "2g", 0, 0, 0.2205], ["Pd", "1c", 0.5, 0.5, 0], ["In", "1d", 0.5, 0.5, 0.5]], "relaxed_in": "r²SCAN", "starting_structure": "a calculated one from the Alexandria database"}, "ground_state": {"method": "r²SCAN", "program": "dft", "energy_above_hull_meV_per_atom": 29, "magnetic_order": "none"}, "notes_on_the_results": {"notes": ["The free electrons' plasma energy is 4.41 eV (4.6 across c and 3.9 along c). The plasmon is given for light polarised across c, where the crystal conducts best. That polarisation's ε₁ first rises through zero at 2.17 eV, but with an ε₂ of 12 that is too damped to count as a plasmon. The lowest zero that is sharp, or has little loss, is the plasmon at 12.17 eV.", "Up to 8 eV, the mean ε₂ of the transitions between bands has local peaks of 39 at 0.8 eV and 15 at 4.8 eV. For light polarised across c, the ε₂ of the transitions between bands is already over 1 at 0.3 eV, the lowest energy that is looked at, so no onset is given. A clear window, in which it stays under 1 just above the plasmon, is looked for only where the plasmon lies under 5 eV.", "At 633 nm, depending on the polarisation, it reflects 48% across c and 53% along c, a contrast of 5 points.", "The absorption of a small sphere of it in water has no strong, clear peak between 0.5 and 5 eV, but rises to 42 μm² per μm³ by 5 eV. The sphere's plasmon needs ε₁ near −3.5 and a small ε₂.", "From 2.17 eV to 2.48 eV, ε₁ is negative for one polarisation and positive for another, and that is the widest of several such stretches. But to count as hyperbolic it has to be larger in size than ε₂ in both, and no such range is 0.05 eV wide. Within that stretch it comes nearest at 2.40 eV, where ε is 1.5 + 12i across c and −1.4 + 9.2i along c."]}, "run_times": {"this_property": ["r²SCAN single point with independent-particle optics (4 atoms, 726 k-points, 363-point k-mesh for the optics, 67 bands, k·p interpolation between the k-points): 42 s on 4 vCPUs (AMD EPYC)."]}}